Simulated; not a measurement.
{"formula": "InGa2NpCl6", "space_group": "R3", "property": "refractive index and optical absorption", "method": {"name": "r²SCAN+rVV10 by independent particles, moved to HSE06's gap, without excitons, local fields, phonons or spin–orbit coupling", "program": "dft", "known_error": "We have no test on magnets, and in our tests on 54 other crystals with direct gaps over 1.2 eV, it missed the refractive index measured below the gap by 3% on average."}, "notes": ["In a magnet one shift for all transitions is crude, and those within an ion's own shell, which colour many such crystals, are missing. With Np, spin–orbit coupling could lower the edge by anything from almost nothing to about 1.2 eV, and no value from this spectrum is corrected for that. If p, d or f levels of Np form a band edge, spin–orbit coupling mixes them, which can brighten a weak or forbidden transition, though not one that parity forbids, and can shrink the spread between polarisations. r²SCAN+rVV10 misplaces the f levels of Np, so the transitions from or to them are unreliable.", "Spin–orbit coupling, which is left out, splits a partly filled f shell, and may change the gap and this spectrum markedly.", "The onsets share the error of HSE06's gap. We have no test on such magnets, and in our tests on four magnetic dioxides of actinides HSE06 missed the measured gap by 0.3 eV on average.", "Coordinates of k are in the reciprocal axes of the conventional cell.", "The remaining notes are on the crystal's structure and ground state.", "A partly filled 5f shell has several states in r²SCAN, and a calculation can end in one that is up to 0.1 eV per atom above the lowest, with another gap and another ranking of the magnetic orders.", "The ground state's moments on neptunium are the spins alone, without the orbital moments that spin–orbit coupling brings. The real moments on neptunium, and their order, may be quite different, or they may vanish.", "r²SCAN puts the filled 5f levels of neptunium too high and the empty ones too low, so the real gap may be much wider than r²SCAN's, as it was by 1.5 to 2 eV in our tests of three dioxides.", "r²SCAN+rVV10 can choose the wrong magnetic order, or give one to a crystal that really has none."], "caution": "The crystal's structure or ground state is in some doubt; see the notes after the results.", "structure": {"cell": {"a": 7.788, "c": 16.52}, "sites": [["In", "3a", 0, 0, 0], ["Ga", "3a", 0, 0, 0.2517], ["Ga", "3a", 0, 0, 0.7737], ["Np", "3a", 0, 0, 0.5413], ["Cl", "9b", 0.0623, 0.7494, 0.14], ["Cl", "9b", 0.09, 0.403, 0.3254]], "relaxed_in": "r²SCAN+rVV10", "starting_structure": "a calculated one from the Alexandria database"}, "values": {"refractive_index_at_long_wavelengths": 1.98, "electronic_permittivity": 3.93, "refractive_index_at_589_nm": 2.05, "refractive_index_at_589_nm_by_polarisation": {"across c": 2.02, "along c": 2.09}, "birefringence_at_long_wavelengths": 0.045, "birefringence_at_589_nm": 0.063, "abbe_number": 21, "onset_of_direct_absorption_at_1_per_μm_eV": 3.42, "onset_above_band_gap_eV": 0.1, "onset_of_direct_absorption_at_10_per_μm_eV": 4.52, "direct_absorption_at_589_nm_per_μm": 0, "efficiency_of_an_ideal_solar_cell_0.5_μm_thick_by_direct_absorption_percent": 0.9}, "ground_state": {"method": "r²SCAN+rVV10", "program": "dft", "energy_above_hull_meV_per_atom": 168, "magnetic_order": "ferromagnetic", "kind_of_order_is_decided_in_this_method": false}, "notes_on_the_results": {"notes": ["Every transition is moved up by 1.49 eV, which makes the least direct gap 3.41 eV, as in HSE06. The band gap in HSE06 is 3.32 eV, and without phonons nothing is absorbed between the two.", "The transition across r²SCAN+rVV10's least direct gap, at the zone-boundary point k = (0, 0, 1.5), is forbidden or nearly so: its Kane energy 2|p|²/m is under 0.01 eV. The first transition at that point whose mean Kane energy is 1 eV or more lies 1.46 eV higher.", "Some polarisation reaches 1 per μm at 3.41 eV, and at 3.54 eV all of them do, a spread of 0.14 eV. By axis, it is first reached at 3.54 eV across c and 3.41 eV along c. In between, the strongest absorption falls back to 0.52 per μm, at 3.49 eV.", "Up to 10 eV, the mean ε₂, smoothed by 0.1 eV, has peaks of 3.9 at 5.1 eV, 4.9 at 6.3 eV and 6.6 at 7.5 eV.", "The remaining notes are on the crystal's structure and ground state.", "The crystal's relaxation moved far from the starting structure.", "The magnetic order is undecided, since the lowest states are too close to rank with confidence.", "The magnetic order is in doubt, since the runs that ranked the orders may have filled the orbitals differently."]}, "run_times": {"this_property": ["HSE06 single point with band energies, 2 runs (10 atoms, 3×3×3 k-mesh, bands at 5 k-points, spin-polarised): 4.1 to 4.9 min each on 16 vCPUs (Intel Xeon).", "PBEsol+U single point, 2 runs (10 atoms, 2×2×2 k-mesh, spin-polarised): 11 s to 3.8 min each on 4 vCPUs (Intel Xeon).", "PBEsol+U search for the lowest filling of the orbitals (10 atoms, 2×2×2 k-mesh, spin-polarised, light settings): 1.7 min on 4 vCPUs (Intel Xeon).", "r²SCAN+rVV10 single point with independent-particle optics, 2 runs (10 atoms, 162 k-points, spin-polarised): 97 s (1 k-point for the optics, 31 empty bands) and 7.2 min (64 empty bands, k·p interpolation between the k-points) on 16 vCPUs (Intel Xeon).", "Together these used 5.1 vCPU-hours."]}}